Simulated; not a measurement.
{"formula": "MnTiF6", "space_group": "Fm-3m", "property": "surface energy and band edges", "of": {"face": "(1 1 0)", "termination": "2 F, with MnTiF2 at 1.32 Å beneath it as cut"}, "method": {"name": "r²SCAN+U (U = 1.7 eV on Mn and 1.4 eV on Ti) on a slab, with HSE06 for the band edges that are marked so", "program": "dft", "known_error": "Magnets with a gap are untested, and on ten faces of other crystals ionisation energies were on average 0.8 eV too low in r²SCAN and 0.4 eV off in HSE06, and up to 1.7 and 1.1 too low. No slab in those tests had a U."}, "notes": ["The slab was started in the crystal's magnetic order, and no other was tried at the face.", "The band edges are the crystal's own, and leave out the face's states in the gap.", "The moments are sizes, for each element's outermost atoms, however deep those lie. Each is within a sphere whose radius is about 0.4 of its atom's shortest bond, so a change in that bond at the face changes the value by that alone.", "The cut parts a slightly buckled plane of atoms, and a face that ends in the whole plane can have very different values.", "The cut breaks 8.9 Mn–F (2.10 Å) bonds per nm², for the two new faces together.", "With a U, the d or f electrons at a face may have several states, and no other was sought.", "The slab is bare and stoichiometric. A learned potential (PET-OMat) chose its cut and starting positions, from which r²SCAN+U relaxed it, with its middle held. A reconstruction may have been missed.", "The remaining notes are on the crystal's structure and ground state.", "In our tests on five chlorides and bromides, the gap in r²SCAN with a U was up to 1.5 eV too narrow. We have tested no fluoride, whose gap may be several eV too narrow.", "r²SCAN+U can choose the wrong magnetic order, or give one to a crystal that really has none."], "caution": "Some of these results are doubtful; see the notes after them.", "values": {"surface_energy_J_per_m2": 0.57, "ionisation_energy_eV": 7.65, "electron_affinity_eV": 4.81, "ionisation_energy_hse06_eV": 8.44, "electron_affinity_hse06_eV": 4.45, "gap_at_face_eV": 2.41, "filled_surface_states_above_valence_top_eV": 0.21, "empty_surface_states_below_conduction_bottom_eV": 0.23, "tensile_surface_stress_averaged_over_directions_N_per_m": 0.5, "outer_atoms_move_out_from_slab_middle_A": {"F": -0.02}, "moment_within_spheres_of_topmost_atoms_μB": {"Mn": 4.1}, "their_moment_within_spheres_in_the_crystal_μB": {"Mn": 4.26}}, "structure": {"cell": {"a": 7.951}, "sites": [["Mn", "4a", 0, 0, 0], ["Ti", "4b", 0.5, 0.5, 0.5], ["F", "24e", 0.2643, 0, 0]], "relaxed_in": "r²SCAN+U (U = 1.7 eV on Mn and 1.4 eV on Ti)", "starting_structure": "a calculated one from the Alexandria database", "slab": {"atoms": 96, "thickness_A": 16.9, "surface_cell": {"a": 9.74, "b": 9.74, "gamma": 70.5}}}, "ground_state": {"method": "r²SCAN+U", "program": "dft", "energy_above_hull_meV_per_atom": 5, "magnetic_order": "antiferromagnetic"}, "notes_on_the_results": {"notes": ["The surface stress isn't converged with thickness: a thinner slab gives 0.8 N/m.", "The remaining notes are on the crystal's structure and ground state.", "The crystal lies 5 meV per atom above another structure of this formula, one from our own calculations in space group R-3."]}, "run_times": {"this_property": ["The learned potential PET-OMat, first guess at the structure, which DFT may not use (16 atoms): 11 s on 4 vCPUs (AMD EPYC).", "The learned potential PET-OMat, screening and relaxations of candidate slabs, 4 runs: from 2.1 min (at most 96 atoms, 1 face) to 7.8 min (at most 200 atoms, 1 face) on 16 vCPUs (AMD EPYC), summing to 22 min.", "r²SCAN+U relaxation in a fixed cell, 6 runs (spin-polarised, cell with vacuum): from 28 s (48 atoms, 6 k-points, 5 steps) to 2.1 min (96 atoms, 6 k-points, 9 steps) on 16 vCPUs (AMD EPYC), summing to 7.4 min.", "r²SCAN+U single point, 9 runs (spin-polarised): from 23 s (48 atoms, 6 k-points, cell with vacuum) to 74 s (96 atoms, 9 k-points, cell with vacuum) on 16 vCPUs (AMD EPYC), summing to 7.1 min.", "r²SCAN+U single point, 2 runs (16 atoms, spin-polarised): 22 s (81 k-points) and 26 s (56 k-points) on 4 vCPUs (AMD EPYC).", "r²SCAN+U single point with band energies, 3 runs (spin-polarised, cell with vacuum): from 2.0 min (80 atoms, 8 k-points, bands at 18 k-points) to 2.7 min (96 atoms, 9 k-points, bands at 14 k-points) on 16 vCPUs (AMD EPYC), summing to 7.2 min.", "r²SCAN+U single point with band energies (16 atoms, 32 k-points, bands at 1 k-point, spin-polarised): 11 s on 4 vCPUs (AMD EPYC).", "HSE06 single point (16 atoms, 32 k-points, spin-polarised): 26 s on 16 vCPUs (AMD EPYC).", "HSE06 single point, 2 runs (spin-polarised, cell with vacuum): 2.6 min (64 atoms, 4 k-points) and 8.6 min (48 atoms, 6 k-points) on 16 vCPUs.", "Together these used 15 vCPU-hours.", "These runs were for 3 cuts of its faces together."]}}